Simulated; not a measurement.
{"formula": "Pu(BF4)3", "space_group": "P6_3/m", "property": "relaxed structure and formation energy", "method": {"name": "r²SCAN+U (U = 1 eV on Pu)", "program": "dft", "known_error": "On 18 oxides and halides of Np and Pu in our tests, each left out of the fit of its elements' energies, it missed measured formation enthalpies by 0.04 eV per atom on average, but, partly against estimated enthalpies, it put some halides 0.05 to 0.27 too low."}, "notes": ["A learned potential took the relaxation's first steps, and DFT finished it. No distortion of lower symmetry was looked for, except any that an order of spins or orbitals brings, so the crystal may be unstable against one.", "The values with spin–orbit coupling rest on a further run, with no atom moved and the spins started along c. All the others leave it out.", "The hull is built from a list of measured and predicted phases of these elements, in the same method. Most of those were relaxed by a learned potential and then loosely by DFT, which in a few left the potential's cell as it was.", "The energies of the metals with a U, and of O₂, F₂ and Cl₂, each have a shift that is fitted to measured formation enthalpies.", "The density takes Pu's mass number as 244.", "A label such as F1 counts that element's sites, in the structure's order.", "The formation energy is relative to Pu's fitted energy, α-rhombohedral B and F₂'s fitted energy.", "Our list of phases has no other structure of this formula, so none was compared.", "The moments on plutonium are the spins alone, without the orbital moment, which opposes the spin and is usually as large or larger. The real moments on plutonium, and their order, may be quite different, or they may vanish. With five 5f electrons plutonium's real moment is about 1 μB at most, and with six it is zero, so a larger spin here doesn't mean a larger real moment.", "Plutonium has no stable isotope, so this crystal is radioactive.", "The formation energy isn't corrected for spin–orbit coupling.", "In our tests on NpO₂ and PuO₂, the gap in r²SCAN+U was 0.9 to 1.4 eV too narrow (against the measured gaps in McCleskey et al., J. Appl. Phys. 113, 013515, 2013).", "With spin–orbit coupling a gap in r²SCAN+U is usually too narrow, so it needn't be nearer the real one than the gap without.", "r²SCAN+U can choose the wrong magnetic order, or give one to a crystal that really has none."], "caution": "Some of these results are doubtful; see the notes after them.", "values": {"formation_energy_eV_per_atom": -3.361, "energy_above_hull_meV_per_atom": 0, "band_gap_eV": 1.92, "gap_is_direct": true, "least_direct_gap_eV": 1.92, "density_g_per_cm3": 4.08, "volume_Å3_per_atom": 12.85, "magnetic_order": "ferromagnetic", "kind_of_order_is_decided_in_this_method": false, "net_moment_μB_per_formula_unit": 5.0, "band_gap_with_spin_orbit_eV": 1.82, "dimensions_of_bonding": 3, "is_polar": false, "nearest_neighbours_Å": {"B–F": 1.33, "Pu–F": 2.43}, "neighbours": {"Pu": "9 F at 2.43 Å [PuF₉ tricapped trigonal prism]", "B": "4 F (1 at 1.33, 2 at 1.43 and 1 at 1.44 Å)", "F1": "1 B at 1.44 Å and 1 Pu at 2.43 Å", "F2": "1 B at 1.33 Å", "F3": "1 B at 1.43 Å and 1 Pu at 2.43 Å"}, "lowest_mixture_of_other_formulas": [{"formula": "BF3", "space_group": "P2_1/c", "share_of_atoms": 0.75, "formation_energy_eV_per_atom": -3.014, "structure_is_from": "the Materials Project"}, {"formula": "PuF3", "space_group": "P6_3cm", "share_of_atoms": 0.25, "formation_energy_eV_per_atom": -4.229, "structure_is_by_analogy": true}], "energy_above_that_mixture_meV_per_atom": -43}, "structure": {"cell": {"a": 9.005, "c": 5.855}, "sites": [["Pu", "2c", "1/3", "2/3", 0.25], ["B", "6h", 0.3843, 0.0932, 0.25], ["F", "6h", 0.0253, 0.4723, 0.25], ["F", "6h", 0.2138, 0.0133, 0.25], ["F", "12i", 0.2007, 0.7432, 0.555]], "relaxed_in": "r²SCAN+U (U = 1 eV on Pu)", "before_relaxation": {"source": "a calculated one from the Alexandria database", "space_group": "P6_3/m", "cell": {"a": 9.236, "c": 5.86}, "sites": [["Pu", "2c", "1/3", "2/3", 0.25], ["B", "6h", 0.383, 0.0917, 0.25], ["F", "6h", 0.0331, 0.4676, 0.25], ["F", "6h", 0.216, 0.0235, 0.25], ["F", "12i", 0.1965, 0.736, 0.5528]]}}, "notes_on_the_results": {"notes": ["The lowest orders that were compared lie within 1 meV per magnetic atom of each other, so in this method the crystal would order only below about 10 K, if at all, unless other pairs of spins couple more strongly.", "Through its 9 F, Pu shares corners with 9 B. Through its 4 F, B shares corners with 3 Pu.", "The relaxed crystal is itself among the listed phases, one from Alexandria.", "The magnetic order is undecided, since the lowest states are too close to rank with confidence.", "An order of the f orbitals strains the crystal by up to 0.8% and shifts atoms by up to 0.06 Å, which is averaged out in the structure that is given. Before that averaging, Pu has 9 F at 2.41 to 2.45 Å.", "Occupations of the f shells' natural orbitals, out of 1 for each spin, with U = 1 eV on Pu: Pu, majority 0.99 × 5, 0.03 × 2 and minority 0.02 × 5, 0.01 × 2. These 5f orbitals are found without spin–orbit coupling, which would mix them, so the real states are combinations of them.", "The electrons with a U may settle in several states, and this is the lowest that a search found in this cell. The orbitals with a U have less symmetry than the starting structure, and the atoms were free to follow.", "The band gap is direct, at L. Both edges of the gap belong to the majority spin. The conduction bands are as low at M, to within 0.01 eV."]}, "run_times": {"relaxation_and_ground_state": ["The learned potential PET-OMat, first guess at the structure, which DFT may not use (32 atoms): 12 s on 4 vCPUs (Intel Xeon).", "r²SCAN+U single point, 8 runs (32 atoms, spin-polarised): from 51 s (18 k-points, light settings) to 9.2 min (36 k-points) on 4 vCPUs (Intel Xeon), summing to 32 min.", "r²SCAN+U single point, 15 runs (spin-polarised): from 25 s (32 atoms, 24 k-points) to 3.5 min (64 atoms, 60 k-points) on 16 vCPUs (Intel Xeon), summing to 15 min.", "r²SCAN+U search for the lowest filling of the orbitals, 3 runs (32 atoms, spin-polarised, light settings): from 36 s (9 k-points) to 16 min (12 k-points) on 4 vCPUs (Intel Xeon), summing to 20 min.", "r²SCAN+U relaxation, 5 runs (32 atoms, spin-polarised): from 1.9 min (24 k-points, 5 steps) to 4.8 min (36 k-points, 12 steps) on 16 vCPUs (Intel Xeon), summing to 17 min.", "r²SCAN+U single point with band energies, 3 runs (32 atoms, spin-polarised): from 44 s (16 k-points, bands at 20 k-points) to 2.5 min (120 k-points, bands at 75 k-points) on 16 vCPUs (Intel Xeon), summing to 5.0 min.", "r²SCAN+U+SOC single point with band energies, 2 runs (32 atoms, 16 k-points): 4.5 min (bands at 20 k-points) and 48 min (with a search for the band edges over many further k-points) on 16 vCPUs (Intel Xeon).", "Together these used 27 vCPU-hours."]}}